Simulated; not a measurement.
{"formula": "Tl5AsS4Cl2", "space_group": "Amm2", "property": "band gap", "method": {"name": "HSE06, without phonons or spin–orbit coupling, but for the values that name the coupling", "program": "dft", "known_error": "In our tests on 150 semiconductors to which it gave 1 to 4 eV, HSE06 missed the measured gap by 0.3 eV on average, and was up to about 1 eV too narrow in ionic ones."}, "notes": ["HSE06's band edges were sought on its k-mesh, at points where the ground state's bands lie at or near their edges, and where its own levels pointed to a narrower gap. So a place that symmetry doesn't fix is usually taken from those bands, and is only rough.", "The change that spin–orbit coupling makes to the gap is from HSE06 made self-consistent with it.", "In our tests on five halides of Tl or Pb, HSE06's gap with the coupling was 0.4 to 1.0 eV narrower than the measured one.", "Coordinates of k are in the reciprocal axes of the conventional cell."], "caution": "The crystal's structure or ground state is in some doubt; see the notes after the results.", "structure": {"cell": {"a": 9.625, "b": 9.601, "c": 7.545}, "sites": [["Tl", "2a", 0, 0, 0], ["Tl", "8f", 0.256, 0.184, 0.4121], ["As", "2b", 0.5, 0, 0.8588], ["S", "4c", 0.3125, 0, 0.0223], ["S", "4e", 0.5, 0.1874, 0.6984], ["Cl", "4d", 0, 0.197, 0.6921]], "relaxed_in": "r²SCAN+rVV10", "starting_structure": "a calculated one from the Alexandria database"}, "values": {"band_gap_eV": 1.92, "gap_type": "indirect", "valence_top_at": "zone-boundary point k = (0, 1, 0)", "conduction_bottom_at": "near k = (0.5, 0, 0.58)", "least_direct_gap_eV": 2.07, "least_direct_gap_at": "zone-boundary point k = (0, 1, 0)", "band_gap_with_spin_orbit_eV": 1.82, "least_direct_gap_with_spin_orbit_eV": 1.97}, "ground_state": {"method": "r²SCAN+rVV10", "program": "dft", "energy_above_hull_meV_per_atom": 42, "band_gap_eV": 1.48, "band_gap_with_spin_orbit_eV": 1.4, "magnetic_order": "none"}, "notes_on_the_results": {"notes": ["The remaining notes are on the crystal's structure and ground state.", "The crystal's relaxation moved far from the starting structure."]}, "run_times": {"this_property": ["HSE06 single point with band energies, 2 runs (12 atoms): 13 s (16 k-points, bands at 1 k-point) and 40 s (63 k-points, bands at 6 k-points) on 16 vCPUs (Intel Xeon).", "HSE06+SOC single point with band energies (12 atoms, 16 k-points, bands at 1 k-point): 1.8 min on 16 vCPUs (Intel Xeon).", "Together these used 43 vCPU-minutes."]}}